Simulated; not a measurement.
{"what": "The least recoil energy that knocks I off a surface, as in sputtering and in the ion step of plasma atomic layer etching", "surface": "bare Cu(111), then modified (added I: 1 in the cell, or 1.5 per nm²)", "kick": "It's given to the I atom, along the outward normal.", "series": "Other records change the material, its ending, the modifier, its coverage, the kicked atoms or the angle.", "method": "Born–Oppenheimer molecular dynamics in plane-wave PAW DFT, with r²SCAN in VASP, a cutoff of 400 eV and no dipole correction. It has a shifted 2×2 mesh, Gaussian smearing of 0.2 eV, whose free energy it follows, and the PAW files Cu and I.", "search": "The kicked atoms are given one common velocity, and the rest start still, at 0 K. Velocity Verlet moves them on VASP's forces, with no thermostat and a time step that keeps each move under about 0.1 Å. As bonds stretch, the electrons are solved again from spin-polarised starts, and a lower state is taken. A trial near the threshold then goes back to about where that state became the lower. The energy that it still gains is added to the outward motion of the kicked atoms and their ligands. A trial ends once the leading atom has turned back, or has come clear, with whatever it carries, by 2.5 Å more than the covalent radii's sum and at least 4 Å, or by 0.8 Å less once it's over the whole slab and pulled by under 0.2 eV/Å. One that does neither in 1.6 ps or 700 steps, or that nears the slab's next image, counts as not leaving. One that is clear counts as leaving if it has energy to spare. That is its kinetic energy along the normal, less the binding that remains and the numerical drift of the total energy, of which a hot molecule, or one with atoms that weren't kicked, is charged only its rise's share. The binding comes from the slab and the fragment calculated apart, each neutral and as it stands. Kicks are tried until one that takes it off and one that doesn't lie within 6%. That assumes that a stronger kick never does less, which can fail where the atom runs into others or can take them with it. Where that seemed likely, a weaker kick was tried too.", "limits": "This is one site and one direction, and counts only the first flight. What leaves is taken to be neutral, and the electrons stay in their lowest state that was found. Their total spin is free to change, which a real flight may be too quick for, and would then cost more. There are no vibrations, which would spread the threshold, and no spin–orbit coupling, which would lower it for a heavy open-shell atom. It isn't the ion energy at which sputtering begins, since an ion passes on only part of its energy, and that has to be turned outwards.", "check_against_measurements": "Three thresholds in r²SCAN were checked against electron-beam damage. A threshold's largest part is the energy to free an atom, which was checked by 24 elements' cohesive energies, without zero-point or spin–orbit terms. In r²SCAN those are a mean of 0.36 eV (6%) off, and the differences between elements 0.51 eV (25%), of which 94% have the right sign. The three thresholds meet the marks that were set beforehand, but those differences miss theirs, of 20%, so a comparison between elemental solids is rough. Its bonds to other elements weren't checked.", "slab": "Cu₆₀I, over 66 Å². The slab was cut from the bulk crystal, with 5 atomic layers. The lowest 2 are held at the bulk's places. The modified layer is the lowest, in r²SCAN+rVV10 in our DFT code, of those that learned potentials proposed after 8,033 trial structures. A plasma leaves a layer that is less ordered, and often thicker. Its lattice is r²SCAN+rVV10's, from our DFT code. Its free atoms were relaxed in r²SCAN in VASP, to a largest force of 0.04 eV/Å.", "threshold_in_r²SCAN": {"eV": 3.06, "between_eV": [3.063, 3.231], "found": "where the spare energy vanishes, by interpolation", "the_I_leaves_just_above_it_as": "I", "ratio_to_the_frozen_removal_energy": 1.06}, "the_kicked_atoms": {"about": "In r²SCAN, before the kick. Bonds are judged by distance, up to 1.25 times the covalent radii's sum, but none is counted between a compound's cations, and only one for an H on a non-metal. Bader's charges scatter by about 0.1 e between like atoms.", "kicked_mass_Da": 126.9, "depth_of_the_I_under_the_highest_atom_Å": 0.0, "bonds_to_the_rest_Å": {"I–Cu": [2.67, 2.67, 2.68]}, "Bader_charges_e": {"the_kicked_I": -0.3, "mean_of_the_atoms_that_hold_it": {"Cu": 0.06}}}, "frozen_removal_energy": {"about": "The energy to take the kicked atoms far away with every atom frozen, theirs and the slab's, as single points on the r²SCAN structure. The slab and the free atoms are each neutral, and each the lowest that a few starting spins led to. The other methods start from r²SCAN's electronic states, and only rVV10 has long-range dispersion. Nothing relaxes, so it's more than a desorption energy.", "eV": {"r²SCAN": 2.89, "r²SCAN+rVV10": 3.13, "PBEsol": 3.12, "RPBE": 2.29}, "the_methods": "agree that it costs energy", "spread_eV": 0.84, "spread_%_of_r²SCAN's": 29.1, "moments_in_r²SCAN_μB": {"free I": 1, "the slab that is left": 0.0}}, "trials_in_r²SCAN": [{"kick_eV": 3.063, "outcome": "I comes clear, but would fall back", "after_fs": 239, "steps_calculated": 45, "highest_rise_Å": 2.8, "kinetic_energy_along_the_normal_eV": 0.24, "binding_that_remains_eV": 0.29, "spare_eV": 0.0, "gained_by_changes_of_spin_state_eV": 0.01, "drift_of_the_total_energy_%_of_the_kick": -1.5}, {"kick_eV": 3.231, "outcome": "I leaves", "after_fs": 213, "steps_calculated": 41, "highest_rise_Å": 2.82, "kinetic_energy_along_the_normal_eV": 0.41, "binding_that_remains_eV": 0.28, "spare_eV": 0.16, "gained_by_changes_of_spin_state_eV": 0.02, "drift_of_the_total_energy_%_of_the_kick": -1.0}, {"kick_eV": 4.349, "outcome": "I leaves", "after_fs": 149, "steps_calculated": 34, "highest_rise_Å": 2.88, "kinetic_energy_along_the_normal_eV": 1.56, "binding_that_remains_eV": 0.28, "spare_eV": 1.31, "gained_by_changes_of_spin_state_eV": 0.02, "drift_of_the_total_energy_%_of_the_kick": -0.7}], "the_slowest_flight_that_left": {"about": "In r²SCAN, after the kick of 3.231 eV. The rise, the kinetic energy and the pull are along the normal, for the centre of mass of the kicked atoms with any ligands that hung on them, less any that have broken away. Their moment is that within the PAW spheres, which hold only part of it.", "columns": ["fs", "rise_Å", "kinetic_energy_eV", "the_cell's_potential_energy_eV", "pull_back_eV_per_Å", "moment_μB"], "rows": [[24.49, 0.53, 2.71, 0.5, 1.5, 0.0], [53.04, 1.06, 1.89, 1.28, 1.52, 0.0], [87.46, 1.58, 1.18, 1.98, 1.18, 0.0], [123.33, 2.01, 0.76, 2.39, 0.78, 0.0], [177.14, 2.52, 0.49, 2.62, 0.36, 0.33]], "hardest_pull_eV_per_Å": 1.57, "at_a_rise_of_Å": 0.88, "as_I_comes_clear": {"angle_from_the_normal_deg": 0, "kinetic_energy_of_its_sideways_motion_eV": 0.0, "kinetic_energy_of_the_slab_eV": 0.11, "largest_move_of_an_atom_of_the_slab_Å": 0.2}}, "least_energy_of_a_particle_that_could_give_the_kick": {"about": "By the kinematics of one elastic head-on collision, from the r²SCAN threshold. They hold only for one direct hit from behind the atom, as by an electron that has crossed a thin foil, and aren't thresholds for a plasma's ions.", "an_ion_eV": {"He": 25.8, "Ne": 6.47, "Ar": 4.21, "Kr": 3.2, "Xe": 3.06}, "an_electron_keV": 154.0}, "tests_of_the_method": {"The frozen removal energy in r²SCAN on a shifted 4×4 mesh": {"eV": 2.88, "difference_eV": -0.02, "difference_%": -0.6}}, "structure": {"about": "In Å, with atoms counted from 0.", "cell": [[8.721, 0.0, 0.0], [-4.36, 7.553, 0.0], [0.0, 0.0, 24.4]], "symbols": ["Cu", "Cu", "Cu", "Cu", "Cu", "Cu", "Cu", "Cu", "Cu", "Cu", "Cu", "Cu", "Cu", "Cu", "Cu", "Cu", "Cu", "Cu", "Cu", "Cu", "Cu", "Cu", "Cu", "Cu", "Cu", "Cu", "Cu", "Cu", "Cu", "Cu", "Cu", "Cu", "Cu", "Cu", "Cu", "Cu", "Cu", "Cu", "Cu", "Cu", "Cu", "Cu", "Cu", "Cu", "Cu", "Cu", "Cu", "Cu", "Cu", "Cu", "Cu", "Cu", "Cu", "Cu", "Cu", "Cu", "Cu", "Cu", "Cu", "Cu", "I"], "positions": [[-1.454, 2.518, 2.0], [-1.454, 5.035, 2.0], [-3.634, 6.294, 2.0], [0.727, 1.259, 2.0], [0.727, 3.776, 2.0], [2.907, 0.0, 2.0], [2.907, 2.518, 2.0], [2.907, 5.035, 2.0], [0.727, 6.294, 2.0], [5.087, 1.259, 2.0], [5.087, 3.776, 2.0], [7.267, 0.0, 2.0], [-0.727, 1.259, 4.056], [-0.727, 3.776, 4.056], [-2.907, 5.035, 4.056], [1.454, 0.0, 4.056], [1.454, 2.518, 4.056], [-0.727, 6.294, 4.056], [3.634, 1.259, 4.056], [3.634, 3.776, 4.056], [1.454, 5.035, 4.056], [5.814, 0.0, 4.056], [5.814, 2.518, 4.056], [3.634, 6.294, 4.056], [0.003, 0.005, 6.108], [0.0, 2.519, 6.107], [-2.184, 3.776, 6.109], [-2.177, 6.299, 6.109], [2.181, 1.26, 6.109], [0.003, 5.032, 6.109], [4.362, 0.0, 6.107], [4.358, 2.517, 6.108], [2.181, 3.774, 6.108], [2.182, 6.291, 6.109], [6.536, 1.26, 6.109], [4.361, 5.036, 6.105], [-3.631, 6.299, 8.145], [0.737, 1.273, 8.179], [-1.457, 2.517, 8.153], [-1.452, 5.035, 8.142], [2.914, 0.015, 8.179], [0.735, 3.766, 8.178], [0.729, 6.29, 8.153], [5.075, 1.261, 8.179], [2.908, 2.519, 8.192], [2.912, 5.021, 8.176], [7.266, 0.001, 8.142], [5.073, 3.773, 8.176], [-2.903, 5.037, 10.181], [1.441, -0.022, 10.186], [-0.741, 1.251, 10.185], [-0.74, 3.775, 10.188], [-0.726, 6.277, 10.186], [1.423, 2.515, 10.266], [1.441, 5.044, 10.189], [5.82, -0.013, 10.188], [3.648, 1.228, 10.266], [3.645, 3.794, 10.264], [3.634, 6.298, 10.181], [5.829, 2.511, 10.19], [2.9, 2.502, 12.491]], "held_atoms": [0, 1, 2, 3, 4, 5, 6, 7, 8, 9, 10, 11, 12, 13, 14, 15, 16, 17, 18, 19, 20, 21, 22, 23], "kicked_atoms": [60], "direction_of_the_kick": [0, 0, 1], "moves_of_over_0.2_Å_by_the_end_of_the_trial_at_3.231_eV": {"I 60": [0.0, 0.0, 2.82]}}, "run_times": ["r²SCAN relaxation in VASP (61 atoms): 1,343 s on 32 vCPUs (AMD EPYC).", "single point in VASP (r²SCAN), 7 runs (60 to 61 atoms): 230 to 1,054 s each on 32 vCPUs (AMD EPYC, Intel Xeon).", "single points of a free atom or molecule in VASP, in several spin states (r²SCAN) (1 atoms): 58 s on 16 vCPUs (Intel Xeon).", "a leg of a r²SCAN trajectory in VASP, 6 runs (61 atoms): 1,694 to 5,859 s each on 32 vCPUs (AMD EPYC, Intel Xeon).", "single points in VASP (r²SCAN, r²SCAN+rVV10, PBEsol, RPBE), 2 runs (60 to 61 atoms): 391 to 426 s each on 32 vCPUs (AMD EPYC).", "single points of a free atom or molecule in VASP, in several spin states (r²SCAN, r²SCAN+rVV10, PBEsol, RPBE) (1 atoms): 73 s on 16 vCPUs (AMD EPYC).", "r²SCAN single point in VASP, with Bader's charges by critic2 (61 atoms): 159 s on 32 vCPUs (AMD EPYC)."]}